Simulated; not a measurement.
{"formula": "C6H5CuOS", "space_group": "P2_12_12_1", "property": "electric field gradients and quadrupole couplings", "method": {"name": "r²SCAN+rVV10", "program": "dft", "known_error": "In our tests on 74 crystals, 83 quadrupole couplings of various elements lay typically 10% from the measured ones, and within 25% four times in five, though small ones can be far off."}, "notes": ["The gradients are for atoms at rest. Vzz is the tensor's principal value of largest size. A coupling is the size of eQVzz/h, for the isotope's tabulated quadrupole moment Q (Stone, IAEA, INDC(NDS)-0833, 2021). A site's number counts its element's sites in the structure's order.", "Our tests had no ²H. Where water or a CH₃, NH₃ or NH₄ group turns, a measured coupling is an average, and can be far smaller.", "The remaining notes are on the crystal's structure and ground state.", "r²SCAN+rVV10 puts Cu's and Ag's filled d levels too high, so such a compound's gap is typically 0.6 to 1.1 eV too narrow, and can close."], "caution": "Some of these results are doubtful; see the notes after them.", "values": {"sites": {"Cu": {"Vzz_1e21_V_per_m2": 11.5, "asymmetry": 0.1, "Vzz_axis": "at 88° to its shortest bond (to S)", "isotope": "63Cu", "quadrupole_coupling_size_MHz": 61.4, "highest_NQR_line_MHz": 30.7}, "H1": {"Vzz_1e21_V_per_m2": 2.78, "asymmetry": 0.07, "isotope": "2H", "quadrupole_coupling_size_MHz": 0.192, "highest_NQR_line_MHz": 0.147}, "H2": {"Vzz_1e21_V_per_m2": 2.89, "asymmetry": 0.08, "isotope": "2H", "quadrupole_coupling_size_MHz": 0.2, "highest_NQR_line_MHz": 0.154}, "H3": {"Vzz_1e21_V_per_m2": 2.83, "asymmetry": 0.08, "isotope": "2H", "quadrupole_coupling_size_MHz": 0.196, "highest_NQR_line_MHz": 0.15}, "H4": {"Vzz_1e21_V_per_m2": 2.9, "asymmetry": 0.08, "isotope": "2H", "quadrupole_coupling_size_MHz": 0.2, "highest_NQR_line_MHz": 0.154}, "H5": {"Vzz_1e21_V_per_m2": 2.33, "asymmetry": 0.23, "isotope": "2H", "quadrupole_coupling_size_MHz": 0.161, "highest_NQR_line_MHz": 0.13}, "C1": {"Vzz_1e21_V_per_m2": 2.35, "asymmetry": 0.19}, "C2": {"Vzz_1e21_V_per_m2": 2.46, "asymmetry": 0.13}, "C3": {"Vzz_1e21_V_per_m2": 2.57, "asymmetry": 0.14}, "C4": {"Vzz_1e21_V_per_m2": 2.53, "asymmetry": 0.11}, "C5": {"Vzz_1e21_V_per_m2": -3.49, "asymmetry": 0.5}, "C6": {"Vzz_1e21_V_per_m2": -2.54, "asymmetry": 0.04}, "O": {"Vzz_1e21_V_per_m2": -14.8, "asymmetry": 1.0, "isotope": "17O", "quadrupole_coupling_size_MHz": 9.16, "highest_NQR_line_MHz": 2.43}, "S": {"Vzz_1e21_V_per_m2": 16.1, "asymmetry": 0.17, "isotope": "33S", "quadrupole_coupling_size_MHz": 27.1, "highest_NQR_line_MHz": 13.6}}}, "structure": {"cell": {"a": 3.946, "b": 5.084, "c": 28.262}, "sites": [["Cu", "4a", 0.204, -0.1086, 0.264], ["H", "4a", 0.0515, 0.1972, 0.955], ["H", "4a", 0.0774, 1.0635, 0.87], ["H", "4a", 0.0279, 0.2694, 0.3322], ["H", "4a", 0.0474, 0.1352, 0.4168], ["H", "4a", 0.0641, 0.2109, 0.5023], ["C", "4a", 0.0871, 0.8114, 0.0938], ["C", "4a", 0.1001, 0.8862, 0.141], ["C", "4a", 0.0594, 0.7388, 0.6195], ["C", "4a", 0.0735, 0.8122, 0.5723], ["C", "4a", 0.2498, -0.0378, 0.0597], ["C", "4a", 0.276, 0.1127, 0.154], ["O", "4a", 0.2712, 0.1082, 0.5124], ["S", "4a", 0.2114, 0.7721, 0.7136]], "relaxed_in": "r²SCAN+rVV10", "starting_structure": "a measured one from the Crystallography Open Database"}, "ground_state": {"method": "r²SCAN+rVV10", "program": "dft", "energy_above_hull_meV_per_atom": 207, "magnetic_order": "none"}, "notes_on_the_results": {"notes": ["Among the atoms of Cu, Vzz lies along 4 different directions.", "By Löwdin's projections, Cu's d orbitals hold 9.81 electrons, and dxy + dx²−y² − (dxz + dyz)/2 − dz² is −0.03, with z along the axis of Vzz. These counts move charge from anions to cations, so they compare only between sites with like neighbours, and to about 0.03 electron. A positive imbalance makes Vzz more positive, but uneven p orbitals, which aren't counted, often outweigh it.", "Where the asymmetry is near 1, Vzz's sign and axis say little.", "The remaining notes are on the crystal's structure and ground state.", "The crystal's relaxation moved far from the starting structure."]}, "run_times": {"this_property": ["r²SCAN+rVV10 single point with electric field gradients (56 atoms, 70 k-points): 44 s on 16 vCPUs (AMD EPYC).", "r²SCAN+rVV10 single point (56 atoms, 70 k-points): 50 s on 16 vCPUs (AMD EPYC).", "Together these used 25 vCPU-minutes."]}}